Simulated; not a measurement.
{"formula": "Ag2PuO4", "space_group": "Cmmm", "property": "electric field gradients and quadrupole couplings", "method": {"name": "r²SCAN+U (U = 1 eV on Pu)", "program": "dft", "known_error": "In our tests on 74 crystals, none a known magnet or with a U, 83 quadrupole couplings lay typically 10% from the measured ones, but small ones can be far off, and in four salts with nearly degenerate d orbitals Fe's Mössbauer splittings were mostly 1.6 to 3 times too large."}, "notes": ["The gradients are for atoms at rest. Vzz is the tensor's principal value of largest size. A coupling is the size of eQVzz/h, for the isotope's tabulated quadrupole moment Q (Stone, IAEA, INDC(NDS)-0833, 2021). A site's number counts its element's sites in the structure's order.", "Spin–orbit coupling is left out, which can move the gradients at and beside Pu. In our tests it moved some heavy elements' by next to nothing, and Bi's in Bi₂Se₃ by over half.", "The remaining notes are on the crystal's structure and ground state.", "r²SCAN+U can choose the wrong magnetic order, or give one to a crystal that really has none."], "caution": "The crystal's structure or ground state is in some doubt; see the notes after the results.", "structure": {"cell": {"a": 6.527, "b": 10.884, "c": 3.635}, "sites": [["Ag", "4e", 0.25, 0.25, 0], ["Pu", "2c", 0.5, 0, 0.5], ["O", "4h", 0.231, 0, 0.5], ["O", "4i", 0, 0.3689, 0]], "relaxed_in": "r²SCAN+U (U = 1 eV on Pu)", "starting_structure": "a calculated one from the Alexandria database"}, "values": {"sites": {"Ag": {"Vzz_1e21_V_per_m2": -19.4, "asymmetry": 0.22}, "Pu": {"Vzz_1e21_V_per_m2": null}, "O1": {"Vzz_1e21_V_per_m2": 3.15, "asymmetry": 0.46, "Vzz_axis": "along a (towards a neighbouring Pu)", "isotope": "17O", "quadrupole_coupling_size_MHz": 1.95, "highest_NQR_line_MHz": 0.564}, "O2": {"Vzz_1e21_V_per_m2": 3.14, "asymmetry": 0.67, "Vzz_axis": "along b", "isotope": "17O", "quadrupole_coupling_size_MHz": 1.95, "highest_NQR_line_MHz": 0.544}}}, "ground_state": {"method": "r²SCAN+U", "program": "dft", "energy_above_hull_meV_per_atom": 134, "magnetic_order": "ferromagnetic", "kind_of_order_is_decided_in_this_method": false}, "notes_on_the_results": {"notes": ["In 10²¹ V/m², Vzz comes out as +135 (asymmetry 0.60) at Pu. That isn't given as a value, since the f shell may be partly filled, and this calculation can't be relied on for which of its orbitals are filled.", "By Löwdin's projections, O1's p orbital along the axis of Vzz holds 1.44 electrons, and the two across it 1.51 each on average; O2's p orbital along the axis of Vzz holds 1.61 electrons, and the two across it 1.67 each on average. These counts move charge from anions to cations, so they compare only between sites with like neighbours, and to about 0.03 electron. In our tests an imbalance of under 0.2 electron followed the gradient poorly.", "The gradients are those of the magnetic state, whose order, uneven filling of the orbitals or slight distortion can give a site a gradient or an asymmetry that the structure's symmetry forbids. Where it makes a site's atoms differ, the largest is given. Vzz runs from −19.4 to −18.5 at Ag. An NQR line leaves out the hyperfine field of that order, which would split it.", "The remaining notes are on the crystal's structure and ground state.", "The ground state's moments on plutonium are the spins alone, without the orbital moments that spin–orbit coupling brings. The real moments on plutonium, and their order, may be quite different, or they may vanish.", "The magnetic order is undecided, since the lowest states are too close to rank with confidence.", "An order of the f orbitals strains the crystal by up to 0.6% and shifts atoms by up to 0.09 Å, which is averaged out in the structure that is given.", "The electrons with a U may settle in several states, and this is the lowest that a search found in this cell."]}, "run_times": {"this_property": ["r²SCAN+U single point with electric field gradients (7 atoms, 288 k-points, spin-polarised): 66 s on 4 vCPUs (Intel Xeon).", "r²SCAN+U single point (7 atoms, 288 k-points, spin-polarised): 75 s on 4 vCPUs (Intel Xeon).", "Together these used 9.4 vCPU-minutes."]}}